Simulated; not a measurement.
{"material": "amorphous SiO₂/largely crystalline HfO₂ with an oxide layer of Th, at 3.6×10¹⁴ cations/cm²", "family": "thinner and thicker dipole layers between amorphous silica and largely crystalline hafnia", "design": {"dopant": "Th", "codopant": null, "share": 50, "cations": 4}, "added_cations_1e14_per_cm2": {"Th": 3.63}, "method": "Learned potentials made this structure. NEP89 quenched the two films, and PET-MAD relaxed them, and then, with every mass set to 25 u, melted the middle of the stack at 5000 K, held it at 3200 K for 4.5 ps, cooled it to 1400 K in 9 ps and then to 100 K, and relaxed it. r²SCAN at 500 eV (PAW, Γ point, dipole correction) then relaxed it for up to 12 steps, towards 0.12 eV/Å. Atoms tagged 0 stayed where the potentials put them, and those tagged 2 moved as one body. The undoped stacks' and crystalline oxides' values were calculated beforehand in the DFT code, with the same PAW files. A threshold shift is the vacuum step of a blank, which is the same stack with a layer of HfO₂, less this stack's. The blank's layer has as many cations as this one. What HSE06 adds to the blank is taken from a blank with eight. No cell was tested for whether bonds still join the silica to the hafnia.", "check_against_measurements": "At this dose the method failed its check. With La, Al and Y, mean shifts from the blank were 0.165 V off, where predicting no shift gives 0.166, though the three came out in the measured order. From the stack with no layer, which wasn't the check's zero, they were 0.05 V off. The measured values were interpolated or scaled from other doses, and the other elements and quantities are unchecked at this one. No measured shift was compared for Th.", "limits": "There is no silicon channel, gate metal or fixed charge, and the layer was put at the interface by hand. The potentials have no explicit long-range electrostatics. PET-MAD's energies favour large dipoles more than r²SCAN's do, so it probably exaggerates differences between layers. The slab's free faces can set its gap. The melt's height is fixed by an assumed volume for each oxide, which the added thickness mostly repeats.", "note": "This is one small glass. Its step scatters from glass to glass by 0.6 to 1.2 V, depending on the layer, so only the mean of many is a prediction. A state's shares are as the DFT code divides it among the atoms, and another division would give other shares.", "zero_of_the_shifts": "The blank only adds HfO₂ to HfO₂, which should shift nothing, yet its vacuum step lies 0.21 ± 0.05 V from that of the stack with no layer, for an unknown cause. So the zero of these shifts is unsure by about that much, and those from the blank were mostly more negative than the measured ones.", "threshold_shift_of_all_cells_V": {"mean": -0.391, "standard_error": 0.071, "cells": 128, "mean_from_the_stack_with_no_layer": -0.178}, "r2SCAN": {"vacuum_step_hafnia_less_silica_eV": -1.03, "slab_gap_eV": 4.307, "highest_filled_state_shares": {"O": 0.94, "Si": 0.0, "Hf": 0.04, "Th": 0.02}, "lowest_empty_state_shares": {"O": 0.46, "Si": 0.01, "Hf": 0.42, "Th": 0.12}, "threshold_shift_V": -0.361, "largest_force_left_eV_per_angstrom": 0.08, "dopants": {"Th": {"effective_coordination_number": 5.99, "oxygen_bond_angstrom": 2.375, "share_of_its_oxygens_on_Si": 0.41, "share_of_its_oxygens_on_Hf": 0.68}}, "Si_O_Si_bridges": 43, "oxygens_on_one_Si": 10, "O_O_bonds": 0}, "structure_from_the_learned_potentials": {"cell_angstrom": [10.5, 10.5, 29.0], "elements": "O O O O O O O O O O Si O O Si O Si O Si Si Si O O Si O Si Si O O O O O O O O O Si Si Si Si O O O O Si Si Si Si O O O O O O Si O Si Si Si O Si Si O O O Si O O O O O O O O O Hf O O Hf O O O O Hf Hf O Hf Hf O O O O O O O Hf Hf Hf O O O Hf O O O O Hf O O O O O Hf Hf O O O O Hf O O O Hf Hf O O Hf Hf O O O Hf O Hf O O Hf Hf O Hf O Hf O O O O Th O Th O O O Th O O Th O", "tags": "111111010110011001101100110001111110100000001100101011010100010101000000212212122222111121121111122112211112221212222211212122112222211111212211111111111111", "positions_angstrom": [[1.754, 5.742, 11.77], [3.732, 6.974, 12.919], [9.489, 9.683, 11.154], [1.172, 0.553, 10.429], [9.741, 5.108, 11.399], [10.211, 1.829, 15.931], [4.453, 9.65, 7.115], [8.285, 7.413, 18.133], [8.537, 1.467, 6.667], [8.422, 7.252, 10.738], [3.312, 5.632, 12.077], [7.376, 3.233, 5.354], [0.946, 4.693, 7.356], [2.839, 2.789, 12.953], [5.713, 0.27, 11.021], [6.876, 3.673, 9.277], [5.668, 2.308, 6.879], [5.089, 0.631, 12.47], [0.872, 2.175, 10.562], [7.638, 4.477, 6.395], [7.446, 4.769, 10.306], [6.977, 2.12, 9.752], [7.037, 1.801, 6.139], [3.736, 7.984, 9.174], [1.303, 9.524, 16.333], [10.349, 10.25, 9.908], [4.227, 7.091, 6.768], [0.634, 2.072, 6.947], [2.06, 8.692, 7.249], [8.191, 8.571, 13.032], [3.651, 4.214, 12.834], [4.097, 5.731, 10.657], [6.009, 1.371, 13.569], [9.885, 2.323, 11.156], [8.229, 3.321, 14.918], [10.15, 5.696, 7.379], [7.455, 8.143, 14.378], [1.544, 3.213, 7.685], [5.978, 0.838, 9.526], [6.539, 0.26, 5.762], [0.088, 8.867, 9.081], [5.784, 6.479, 8.744], [7.687, 3.846, 7.893], [4.573, 2.698, 8.005], [4.975, 7.991, 12.708], [4.794, 6.997, 9.928], [0.469, 8.68, 7.499], [9.09, 5.178, 6.254], [5.469, 7.848, 11.163], [5.279, 3.87, 8.919], [4.68, 9.601, 13.068], [10.352, 9.984, 6.723], [1.656, 2.813, 11.851], [9.166, 8.237, 11.812], [9.738, 0.863, 8.854], [0.286, 5.813, 12.44], [5.798, 6.813, 7.137], [8.762, 5.73, 10.286], [4.536, 1.378, 8.961], [9.944, 0.983, 7.253], [3.575, 8.362, 7.585], [6.004, 7.559, 13.879], [6.461, 5.6, 6.308], [9.075, 0.747, 13.84], [6.073, 9.755, 6.978], [5.03, 0.1, 17.871], [9.519, 5.755, 8.872], [6.605, 8.215, 6.826], [3.15, 3.108, 7.344], [6.627, 10.364, 8.394], [1.504, 2.949, 9.272], [10.481, 7.232, 6.982], [4.677, 1.327, 21.829], [2.425, 10.314, 15.468], [1.175, 8.048, 23.219], [1.172, 9.302, 21.635], [5.213, 7.735, 18.675], [6.423, 5.464, 22.118], [4.434, 5.34, 17.787], [1.177, 6.577, 21.831], [6.423, 4.089, 23.588], [8.171, 9.304, 21.636], [9.924, 5.465, 22.118], [4.676, 2.796, 23.22], [1.373, 6.028, 18.108], [1.262, 4.443, 19.309], [8.805, 0.296, 15.69], [8.545, 2.418, 18.489], [8.174, 6.58, 21.828], [7.019, 1.436, 16.342], [10.429, 8.219, 19.007], [1.178, 4.051, 21.639], [2.984, 5.351, 20.051], [2.96, 3.102, 18.691], [10.188, 7.095, 17.229], [1.241, 9.693, 19.551], [4.563, 4.166, 19.432], [2.926, 1.649, 23.646], [2.924, 4.09, 23.597], [9.914, 10.48, 20.045], [7.929, 4.04, 19.554], [9.92, 1.65, 23.646], [2.926, 6.9, 23.646], [4.331, 7.986, 16.306], [8.27, 10.216, 17.846], [6.202, 2.824, 15.063], [9.908, 5.353, 16.465], [6.424, 9.34, 23.594], [8.175, 1.332, 21.82], [4.674, 6.579, 21.827], [4.382, 1.934, 15.814], [9.922, 0.214, 22.119], [3.252, 7.032, 17.811], [6.423, 6.898, 23.645], [9.924, 6.9, 23.644], [4.68, 9.303, 21.633], [4.672, 4.052, 21.637], [2.924, 0.214, 22.118], [5.794, 4.66, 15.459], [9.821, 4.914, 19.882], [1.173, 1.327, 21.835], [4.614, 9.403, 19.506], [4.676, 8.048, 23.218], [7.669, 4.619, 17.628], [2.925, 9.341, 23.587], [8.174, 2.798, 23.215], [6.865, 1.146, 18.378], [6.09, 2.747, 19.333], [8.174, 4.056, 21.633], [6.429, 1.647, 23.643], [8.174, 8.049, 23.22], [9.923, 4.092, 23.59], [6.427, 0.212, 22.118], [0.601, 3.342, 17.753], [1.353, 0.027, 17.664], [9.252, 3.538, 16.759], [8.546, 9.034, 19.39], [6.361, 5.259, 19.985], [1.174, 2.8, 23.223], [1.634, 7.97, 16.653], [2.925, 5.462, 22.123], [9.919, 9.341, 23.591], [7.121, 9.512, 15.221], [2.982, 0.168, 20.046], [2.789, 8.342, 19.211], [4.822, 10.081, 15.675], [2.002, 2.612, 14.334], [2.192, 2.114, 16.654], [3.748, 1.533, 12.469], [8.081, 7.102, 15.399], [0.175, 4.87, 13.714], [6.426, 6.323, 16.883], [10.414, 7.411, 12.459], [6.57, 10.264, 19.932], [9.99, 2.694, 13.413], [10.218, 9.3, 15.953]]}, "structure_after_r2SCAN": {"cell_angstrom": [10.5, 10.5, 29.0], "elements": "O O O O O O O O O O Si O O Si O Si O Si Si Si O O Si O Si Si O O O O O O O O O Si Si Si Si O O O O Si Si Si Si O O O O O O Si O Si Si Si O Si Si O O O Si O O O O O O O O O Hf O O Hf O O O O Hf Hf O Hf Hf O O O O O O O Hf Hf Hf O O O Hf O O O O Hf O O O O O Hf Hf O O O O Hf O O O Hf Hf O O Hf Hf O O O Hf O Hf O O Hf Hf O Hf O Hf O O O O Th O Th O O O Th O O Th O", "tags": "111111010110011001101100110001111110100000001100101011010100010101000000212212122222111121121111122112211112221212222211212122112222211111212211111111111111", "positions_angstrom": [[1.773, 5.765, 11.681], [3.718, 7.072, 12.875], [9.57, 9.671, 11.171], [1.241, 0.528, 10.372], [9.758, 5.09, 11.372], [10.602, 1.612, 16.005], [4.453, 9.65, 7.115], [8.791, 7.26, 18.105], [8.537, 1.467, 6.667], [8.455, 7.257, 10.71], [3.317, 5.709, 12.054], [7.376, 3.233, 5.354], [0.946, 4.693, 7.356], [3.048, 2.849, 12.958], [5.809, 0.249, 11.017], [6.876, 3.673, 9.277], [5.668, 2.308, 6.879], [5.274, 0.631, 12.494], [0.991, 2.148, 10.588], [7.638, 4.477, 6.395], [7.448, 4.771, 10.304], [6.981, 2.123, 9.742], [7.037, 1.801, 6.139], [3.736, 7.984, 9.174], [1.735, 9.31, 16.418], [10.379, 10.256, 9.903], [4.227, 7.091, 6.768], [0.634, 2.072, 6.947], [2.06, 8.692, 7.249], [8.207, 8.543, 12.977], [3.684, 4.349, 12.873], [4.134, 5.752, 10.656], [6.304, 1.155, 13.623], [10.042, 2.292, 11.259], [8.616, 3.114, 15.018], [10.15, 5.696, 7.379], [7.551, 7.991, 14.314], [1.544, 3.213, 7.685], [5.978, 0.838, 9.526], [6.539, 0.26, 5.762], [0.088, 8.867, 9.081], [5.784, 6.479, 8.744], [7.687, 3.846, 7.893], [4.573, 2.698, 8.005], [4.963, 8.084, 12.658], [4.811, 7.017, 9.924], [0.469, 8.68, 7.499], [9.09, 5.178, 6.254], [5.5, 7.883, 11.138], [5.279, 3.87, 8.919], [4.641, 9.673, 13.012], [10.352, 9.984, 6.723], [1.879, 2.706, 11.848], [9.221, 8.213, 11.792], [9.738, 0.863, 8.854], [0.322, 5.754, 12.405], [5.798, 6.813, 7.137], [8.772, 5.725, 10.288], [4.536, 1.378, 8.961], [9.944, 0.983, 7.253], [3.575, 8.362, 7.585], [5.981, 7.76, 13.869], [6.461, 5.6, 6.308], [9.431, 0.518, 13.934], [6.073, 9.755, 6.978], [5.509, -0.175, 17.928], [9.519, 5.755, 8.872], [6.605, 8.215, 6.826], [3.15, 3.108, 7.344], [6.627, 10.364, 8.394], [1.504, 2.949, 9.272], [10.481, 7.232, 6.982], [5.167, 1.083, 21.916], [2.828, 10.101, 15.524], [1.665, 7.804, 23.305], [1.662, 9.058, 21.722], [5.68, 7.492, 18.796], [6.914, 5.219, 22.205], [4.919, 5.121, 17.891], [1.667, 6.332, 21.917], [6.913, 3.845, 23.675], [8.661, 9.06, 21.722], [10.414, 5.221, 22.205], [5.167, 2.552, 23.307], [1.876, 5.784, 18.21], [1.747, 4.188, 19.401], [9.228, 0.05, 15.781], [8.999, 2.201, 18.535], [8.664, 6.335, 21.915], [7.429, 1.204, 16.41], [10.911, 7.986, 19.168], [1.668, 3.807, 21.725], [3.463, 5.104, 20.144], [3.398, 2.878, 18.751], [10.762, 6.858, 17.405], [1.732, 9.481, 19.642], [5.034, 3.928, 19.514], [3.416, 1.405, 23.733], [3.414, 3.846, 23.683], [10.396, 10.264, 20.125], [8.395, 3.787, 19.643], [10.41, 1.406, 23.732], [3.417, 6.656, 23.733], [4.805, 7.756, 16.426], [8.75, 10.026, 17.932], [6.582, 2.587, 15.156], [10.305, 5.218, 16.509], [6.914, 9.096, 23.68], [8.665, 1.088, 21.906], [5.165, 6.335, 21.914], [4.758, 1.68, 15.903], [10.412, -0.03, 22.206], [3.755, 6.812, 17.927], [6.913, 6.654, 23.732], [10.415, 6.656, 23.731], [5.171, 9.059, 21.72], [5.162, 3.807, 21.724], [3.414, -0.03, 22.205], [6.174, 4.375, 15.611], [10.306, 4.675, 19.96], [1.664, 1.083, 21.922], [5.099, 9.178, 19.589], [5.166, 7.804, 23.305], [8.158, 4.432, 17.752], [3.415, 9.097, 23.674], [8.665, 2.554, 23.301], [7.304, 0.908, 18.433], [6.549, 2.503, 19.409], [8.665, 3.812, 21.719], [6.919, 1.403, 23.73], [8.664, 7.804, 23.306], [10.413, 3.848, 23.676], [6.917, -0.033, 22.204], [1.044, 3.197, 17.78], [1.79, -0.184, 17.745], [9.683, 3.366, 16.836], [9.03, 8.833, 19.462], [6.834, 5.008, 20.082], [1.665, 2.556, 23.309], [2.118, 7.773, 16.776], [3.416, 5.218, 22.21], [10.41, 9.097, 23.677], [7.504, 9.25, 15.37], [3.468, -0.052, 20.132], [3.267, 8.129, 19.311], [5.212, 9.843, 15.705], [2.298, 2.546, 14.363], [2.597, 1.928, 16.698], [4.12, 1.749, 12.47], [8.054, 6.723, 15.1], [0.325, 4.757, 13.643], [6.912, 6.126, 16.983], [10.428, 7.352, 12.475], [7.058, 10.037, 20.015], [10.292, 2.512, 13.519], [10.66, 9.06, 16.042]]}, "run_times": ["melt and quench of 2 cells with the learned potential PET-MAD, 64 runs (156 atoms): 2,173 to 4,870 s each on 4 vCPUs (AMD EPYC, Intel Xeon).", "r²SCAN relaxation, 128 runs (156 atoms): 116 to 802 s each on 16 vCPUs (AMD EPYC, Intel Xeon).", "HSE06 single point, 4 runs (156 atoms): 356 to 681 s each on 16 vCPUs (AMD EPYC, Intel Xeon)."]}